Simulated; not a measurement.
{"formula": "C8H7ClO3", "space_group": "P2_1", "property": "effective masses", "method": {"name": "r²SCAN+rVV10 without spin–orbit coupling or phonons, as the bare bands' conductivity masses, averaged over each edge's carriers at 300 K", "program": "The DFT code and BoltzTraP2 26.3.1"}, "notes": ["A carrier's mass is the harmonic mean over directions.", "The distance to the next band is the least at one k-point, among the states within 0.1 eV of the edge.", "A density-of-states mass gives the effective density of states at 300 K, and can lie under the conductivity mass where a band isn't parabolic.", "Values are capped at 50 mₑ. A heavier mass is only rough, and the interpolation's noise can make it far too light.", "Coordinates of k are in the reciprocal axes of the conventional cell.", "The remaining notes are on the crystal's structure and ground state.", "In a crystal of molecules, the gap in r²SCAN+rVV10 was typically 35 to 45% narrower than by G₀W₀ in our tests."], "caution": "Some of these results are doubtful; see the notes after them.", "values": {"electron_mass_mₑ": 23, "electron_masses_by_direction_mₑ": {"along b": 11, "at 3° from a": 30, "at 3° from the normal to the ab plane": "over 50"}, "electron_density_of_states_mass_mₑ": 11, "effective_density_of_conduction_states_at_300_K_per_cm3": 9.1e+20, "conduction_bottom_at": "zone-boundary point k = (0, 0, 0.5)", "distance_to_the_next_conduction_band_eV": 0.0, "hole_mass_mₑ": 8.5, "hole_masses_by_direction_mₑ": {"along a": 3.1, "along b": "over 50", "normal to the ab plane": "over 50"}, "hole_density_of_states_mass_mₑ": 8.8, "effective_density_of_valence_states_at_300_K_per_cm3": 6.6e+20, "valence_top_at": "zone-boundary point k = (0, 0, 0.5)", "distance_to_the_next_valence_band_eV": 0.0}, "structure": {"cell": {"a": 7.918, "b": 7.4, "c": 13.789, "beta": 106.46}, "sites": [["C", "2a", 0.0447, 0, 0.4325], ["C", "2a", 0.0722, 0.5317, 0.8333], ["C", "2a", 0.0827, 0.6614, 0.9075], ["C", "2a", 0.0975, 0.4358, 0.6599], ["C", "2a", 0.1093, 0.5734, 0.7429], ["C", "2a", 0.1274, 0.8373, 0.8906], ["C", "2a", 0.1571, 0.7508, 0.7285], ["C", "2a", 0.1651, 0.8823, 0.8011], ["C", "2a", 0.3398, 0.5726, 0.4153], ["C", "2a", 0.358, 0.1472, 0.2051], ["C", "2a", 0.3659, 0.1928, 0.1087], ["C", "2a", 0.377, 0.28, 0.2782], ["C", "2a", 0.3936, 0.3708, 0.0857], ["C", "2a", 0.4069, 0.4597, 0.2575], ["C", "2a", 0.4159, 0.5014, 0.1605], ["C", "2a", 0.4474, 0.5981, 0.3411], ["H", "2a", 0.0581, 0.3052, 0.683], ["H", "2a", 0.054, 0.6248, 0.9772], ["H", "2a", 0.1058, 0.5542, 0.422], ["H", "2a", 0.1326, 0.9386, 0.9481], ["H", "2a", 0.188, 0.7862, 0.659], ["H", "2a", 0.2001, 1.0196, 0.7878], ["H", "2a", 0.2828, 0.5022, 0.5916], ["H", "2a", 0.2898, 0.0168, 0.4932], ["H", "2a", 0.3166, 0.2089, 0.6141], ["H", "2a", 0.3365, 0.0084, 0.2232], ["H", "2a", 0.3516, 0.0902, 0.0508], ["H", "2a", 0.372, 0.2428, 0.3535], ["H", "2a", 0.401, 0.4086, 0.0112], ["H", "2a", 0.4136, 0.7333, 0.309], ["O", "2a", 0.0099, 0.0829, 0.5014], ["O", "2a", 0.1708, 0.5555, 0.3698], ["O", "2a", 0.2051, 0.9678, 0.4289], ["O", "2a", 0.2599, 0.4115, 0.6384], ["O", "2a", 0.371, 0.091, 0.6063], ["O", "2a", 0.4052, 0.5726, 0.5067], ["Cl", "2a", 0.0057, 0.3145, 0.8553], ["Cl", "2a", 0.4685, 0.72, 0.132]], "relaxed_in": "r²SCAN+rVV10", "starting_structure": "a measured one from the Crystallography Open Database"}, "ground_state": {"method": "r²SCAN+rVV10", "program": "dft", "energy_above_hull_meV_per_atom": 232, "magnetic_order": "none"}, "notes_on_the_results": {"notes": ["Electrons, whose edge lies at the zone-boundary point k = (0, 0, 0.5): 10.8 mₑ along b, 29.6 at 3° from a and 150 at 3° from the normal to the ab plane, with a harmonic mean of 22.6. Their density-of-states mass, with all bands and valleys, is 11.0 mₑ. At the edge's own wavevector, the next band lies 0.17 eV higher. Among the states within 0.1 eV of the edge, that vertical distance falls to zero.", "Holes, whose edge lies at the zone-boundary point k = (0, 0, 0.5): 3.09 mₑ along a, 70 along b and 71 normal to the ab plane, with a harmonic mean of 8.52. Their density-of-states mass, with all bands and valleys, is 8.81 mₑ. At the edge's own wavevector, the next band lies 0.05 eV lower. Among the states within 0.1 eV of the edge, that vertical distance falls to zero.", "A check of the slopes at some points suggests that the interpolation makes the electrons about 11% too light."], "on_the_method": {"known_error": "We have no test on crystals of molecules or on bands as narrow as its electrons' and holes', whose masses depend strongly on the functional, and whose real carriers often hop as small polarons."}}, "run_times": {"this_property": ["r²SCAN+rVV10 single point with band energies, 5 runs (76 atoms, 12 k-points): from 45 s (bands at 26 k-points) to 7.8 min (bands at 320 k-points) on 16 vCPUs, summing to 16 min.", "BoltzTraP2, band interpolation and Boltzmann transport (76 atoms, 11 bands, 338 irreducible k-points): 3 s on 4 vCPUs (Intel Xeon).", "Together these used 4.2 vCPU-hours."]}}